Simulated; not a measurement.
{"film": "amorphous In–Ga–Zn oxide (In:Ga:Zn = 1:1:2)", "defect": "one added H", "series": "Added H atoms in amorphous In–Ga–Zn oxide (In:Ga:Zn = 1:1:2), from site to site", "method": "Plane-wave PAW DFT in our DFT code, at the one k-point (¼, ¼, ¼) and at the film's own fixed lattice. r²SCAN found the structures, with the middle of a smooth cutoff at 330 eV in the searches and then at 540 eV. HSE06, DD-PBE0 and HISS are single points at those structures, at 510 eV. DD-PBE0 has 1/ε∞ = 0.28 of exact exchange, by the film's calculated ε∞, and HISS is a double range-separated hybrid. An even number of electrons was relaxed without spin, and then tested for a lower magnetic state in r²SCAN, but in the hybrids only at saddles with a narrow gap. \"HSE06, relaxed\" is no single point, but has each structure converged again in HSE06. At each charge DFT relaxed starting structures about the site, and for a full shell that stayed there a learned potential proposed more. The lowest form at the site was taken, which needn't be the lowest in the cell. Where hops were searched, it then settled, step by step, into any lower minimum that it reaches with its electrons kept, either over less than 0.2 eV or, if that minimum is no hop away, by a way no higher than its lowest hop. Values are for the settled form unless they say otherwise. H was searched throughout one sphere, of radius 3.5 Å about an O, so its forms lie at different places. At +1 it's a hydroxyl. At −1 it was searched as H⁻ on metal, and separately as a hydroxyl beside two electrons that metals trap within 4.2 Å of the H, and a level takes the lower of those in each method unless it says otherwise. That second search mostly began by drawing two metals together as the O between them made way. It had no learned potential, hops or settling, so how fast its form arises is unknown, and charge 0 wasn't started from it. A hop moves an O or H by over 1.5 Å to another site, or changes what an H is bonded to. It keeps any trapped electrons at every minimum and saddle on its way, and in r²SCAN has a barrier back of at least 0.15 eV. Its barrier is r²SCAN's highest saddle over the start, with no zero-point energy or correction for images. Where it has several, those within 0.1 eV of that one were tested too, and some lower ones, as where its prefactor is large. Its rate adds the waiting time over any of them that lengthens the wait by a quarter or more in some method. An untested one may still be the slowest. A rate is along that one way, and counts no time in any minimum but the start. A hop's end may fall further. A single hop may be undone, so these aren't the activation energies of diffusion. Climbing-image nudged elastic bands (NEBs) ran towards the likeliest neighbouring minima. A saddle was sought at each hump, and any that converged was relaxed down both sides, until saddles, or NEBs with no hump, joined the two ends, or a few rounds had run. The lowest hops found are given, with each sort of end in turn. Rates are from harmonic transition-state theory with quantum modes and no thermal expansion, times Skodje and Truhlar's tunnelling factor for a parabolic barrier. A prefactor is one saddle's rate divided by exp(−barrier/kT), so it includes the zero-point energy, which the barrier leaves out. Every method's rate has r²SCAN's prefactor, in which any other mode within 15 cm⁻¹ of zero counts as 15. The modes are the whole cell's, at the lower cutoff. Structures and charges are r²SCAN's. In, Ga and Zn count as bonded to O within 2.65, 2.35 and 2.5 Å, and to H within 2.45, 2.2 and 2.25. A bond to O is broken or made if it passes that by 0.15 Å on both sides. Coordinates are in Å from the O, the vacant site, the H or the middle of two H.", "film's_making": "The film is modelled by 8 cubic, periodic and stoichiometric cells of 162 atoms, with no surface and no hydrogen of their own. A learned potential cooled each from a melt, at 30 K/ps from 1,900 to 700 K, at no pressure. Most compositions were cooled more slowly, but those like this one then tend to crystallise. r²SCAN relaxed the cells to zero pressure, though a cube keeps a shear stress of about 1 GPa, and aged them: it put a vacancy (neutral, and +2) or a proton at each O, or a hydride beside each metal atom, relaxed, undid that and relaxed again, and kept any form that was over 0.04 eV lower with no O–O or metal–metal bond. A wider search can still find lower ones. A sputtered or ALD film isn't made so, and its structure may differ.", "known_errors": "At 34 sites r²SCAN's search was repeated with twice the effort and another seed. Of their 50 lowest barriers, 37 stayed within 0.05 eV. The rest moved by a median of 24%, and three several-fold, mostly as the defect began in another form. At the full cutoff and with opposite finite differences, 12 hops' r²SCAN prefactors moved by 0.08 of a decade (root mean square; 20%), but the harmonic approximation itself wasn't tested. Converged again in cells eight times as large, in r²SCAN at the lower cutoff, 61 barriers moved by 0.10 eV (root mean square; 12% of their mean), and most where the defect rearranges the film widely. Nine more had saddles whose filled level lay over r²SCAN's conduction edge or within 0.3 eV of it, and at least four of those ionised. Even with their electrons kept at the defect, the nine fell by 25% on average (17% in HSE06 at those structures), and two by over 75%. At the same structures, 31 r²SCAN barriers differed in VASP by 0.05 eV (root mean square; 6%). Against the RPA at the same structures, 36 barriers of defects with H were on average 12% lower in r²SCAN, and 7 to 8% in HSE06 and DD-PBE0, while HISS's scattered by 12%. For 24 of bare vacancies, the root mean square difference was 5% in HSE06 and DD-PBE0, 10% in r²SCAN and 14% in HISS. ", "lab_check": "We found no measurement of single hops in a film, or of H⁻'s, so only H⁺'s long-range diffusion was tested. For H⁺ in crystalline In₂O₃, HSE06's diffusivity at 450 °C was 6 times the measured one, within our bar of 30 times, but its activation energy was 44% (0.21 eV) too high, which misses our bar of 25%. In amorphous InGaZnO₄, HSE06's diffusivity (a geometric mean of eight cells) was off from four measured ones by a factor of 12 (from the logarithms' root mean square), within the bar of 30, being about 12 times too low at 100 °C and 19 times too high at 400. Its activation energy was 54% (0.44 eV) over the slope through those four, which misses the bar of 25%, and the other methods' were 46 to 68% over. The search was widened after the first comparison, in which HSE06 had a factor of 14 and 61%. The four are from one study, by way of a later paper's figure, of films rich in H whose ratio we took to be 1:1:1, and don't lie on one line: deuterium's slope up to 200 °C is 0.89 eV, and H's from 300 °C is 1.29. In crystalline ZnO, where we set no bar as measured slopes disagree, HSE06's diffusivity at 300 °C was about 85 times two measured ones, which traps may lower. Models of films' anneals and transistors' drift that were built on like calculations have missed their tests against measurements.", "cell": {"atoms": "In18 Ga18 Zn36 O90", "side_Å": 12.61, "film's_density_g/cm³": 5.67}, "site": "cell 3, site 87, an O that was chosen at random, apart from its cell's others", "charges": [{"charge": "+1", "start": {"hydrogen_is": "a hydroxyl", "hydrogen": [{"nearest_O_Å": 0.981, "next_O_Å": 1.9, "between_those_O_Å": 2.82, "nearest_O's_metals": "Ga at 1.95 Å (4 O), Zn at 2.01 Å (4 O), In at 2.35 Å (5 O)", "Bader_charge_e": 0.61}]}, "search": "17 relaxations at neighbouring places, 41 NEBs and 57 saddles, after pooling with another search in this cell", "hops": [{"hop": "the proton moves to another O", "saddles_on_the_way": 2, "H_moves_Å": [1.89], "film's_change": {"furthest_move": "Zn by 1.20 Å", "move_over_0.5_Å": "3 Zn, 1 Ga and 1 O", "bonds_broken": "1 Ga–O and 1 Zn–O", "bonds_made": "1 Ga–O and 3 Zn–O"}, "saddle": {"its_unstable_mode_moves_most": "H", "hydrogen": [{"nearest_O_Å": 1.181, "next_O_Å": 1.24, "between_those_O_Å": 2.42, "nearest_O's_metals": "Ga at 1.93 Å (4 O), Zn at 1.97 Å (4 O), In at 2.27 Å (5 O)", "Bader_charge_e": 0.62}], "atoms_within_3.5_Å_of_the_moving_H_xyz": "H 0.00 0.00 0.00; O -0.45 0.11 1.09; O 0.30 -0.08 -1.20; Ga -2.11 0.59 0.24; Zn 2.16 0.33 -0.55; Zn -0.71 -1.67 -1.44; O 1.67 2.04 0.28; O 2.44 -1.28 0.63; O -2.61 -0.78 -0.81; In 0.81 1.68 2.16; Zn -0.18 1.00 -2.77; Zn -1.36 -0.88 2.52; O -1.93 2.38 0.18", "imaginary_wavenumber_cm⁻¹": 664}, "end": {"hydrogen_is": "a hydroxyl", "hydrogen": [{"nearest_O_Å": 0.988, "next_O_Å": 1.76, "between_those_O_Å": 2.69, "nearest_O's_metals": "Zn at 1.93 Å (4 O), Zn at 1.98 Å (4 O), Zn at 2.13 Å (4 O)", "Bader_charge_e": 0.61}]}, "end_over_the_start_eV": {"r²SCAN": 0.27, "HSE06": 0.26, "DD-PBE0": 0.27, "HISS": 0.3, "HSE06, relaxed": 0.25}, "barrier_eV": {"r²SCAN": 0.64, "HSE06": 0.68, "DD-PBE0": 0.7, "HISS": 0.77, "HSE06, relaxed": 0.68}, "barrier's_range_across_methods": {"eV": 0.12, "percent_of_their_mean": 18}, "repeats": [{"method": "Exact exchange with RPA correlation in our DFT code, on r²SCAN's orbitals, with a screening cutoff of 200 eV and at the same k-point and structures. The program warns of so coarse a mesh, but in one InGaZnO₄ cell a 2×2×2 one moved a level and two barriers by under 0.01 eV (about 1% of a barrier).", "barrier_eV": 0.75}], "zero-point_change_eV": -0.12, "other_saddles_that_slow_it": [{"over_r²SCAN's_highest_eV": {"r²SCAN": -0.07, "HSE06": -0.11, "DD-PBE0": -0.12, "HISS": -0.15}, "imaginary_wavenumber_cm⁻¹": 66, "zero-point_change_eV": 0.0, "prefactor_THz": {"100 °C": 1.8, "250 °C": 1.7, "400 °C": 1.6}}], "rates": {"100 °C": {"prefactor_THz": 86.0, "log10_of_the_rate_per_second": {"r²SCAN": 4.4, "HSE06": 4.4, "DD-PBE0": 4.2, "HISS": 3.4, "HSE06, relaxed": 4.4}, "range_in_decades": 0.9, "H's_rate_over_D's": 1.4}, "250 °C": {"prefactor_THz": 33.0, "log10_of_the_rate_per_second": {"r²SCAN": 6.6, "HSE06": 6.6, "DD-PBE0": 6.4, "HISS": 5.9, "HSE06, relaxed": 6.5}, "range_in_decades": 0.7, "H's_rate_over_D's": 1.3}, "400 °C": {"prefactor_THz": 20.0, "log10_of_the_rate_per_second": {"r²SCAN": 7.8, "HSE06": 7.8, "DD-PBE0": 7.7, "HISS": 7.3, "HSE06, relaxed": 7.8}, "range_in_decades": 0.5, "H's_rate_over_D's": 1.3}}, "notes": ["Its rates, and H's over D's (in r²SCAN), count the other saddle given too, while the barrier and the prefactor beside them are those of r²SCAN's highest alone. A height over it is from single points at both saddles, as the search left them, with spin tested only at a narrow gap. Relaxed HSE06 takes HSE06's."]}, {"hop": "the proton moves to another O", "saddles_on_the_way": 2, "at_the_highest": "H turns on its O", "H_moves_Å": [2.87], "film's_change": {"furthest_move": "Zn by 0.76 Å", "move_over_0.5_Å": "1 Zn", "bonds_broken": "1 Zn–O", "bonds_made": "1 Zn–O"}, "saddle": {"its_unstable_mode_moves_most": "H", "hydrogen": [{"nearest_O_Å": 0.962, "next_O_Å": 2.74, "between_those_O_Å": 3.23, "nearest_O's_metals": "Ga at 1.87 Å (4 O), Ga at 1.88 Å (4 O)", "Bader_charge_e": 0.6}], "atoms_within_3.5_Å_of_the_moving_H_xyz": "H 0.00 0.00 0.00; O 0.14 -0.89 0.35; Ga 0.23 -0.88 2.21; Zn -0.50 1.61 -1.86; Ga 0.46 -2.37 -0.77; O 1.94 1.75 0.81; O -2.57 0.68 0.82; O -0.22 0.80 2.71; O -0.73 2.75 -0.31; O 1.41 1.18 -2.21; O -2.25 0.74 -1.97; In -1.39 2.21 1.66; O -1.07 -2.35 -1.77; O 2.06 -2.01 -1.53; O 2.02 -0.78 2.66; Ga 2.02 -0.60 -2.75", "imaginary_wavenumber_cm⁻¹": 486}, "end": {"hydrogen_is": "a hydroxyl", "hydrogen": [{"nearest_O_Å": 0.989, "next_O_Å": 1.82, "between_those_O_Å": 2.77, "nearest_O's_metals": "Ga at 1.91 Å (4 O), Ga at 1.92 Å (4 O)", "Bader_charge_e": 0.62}]}, "end_over_the_start_eV": {"r²SCAN": 0.59, "HSE06": 0.59, "DD-PBE0": 0.6, "HISS": 0.61, "HSE06, relaxed": 0.6}, "barrier_eV": {"r²SCAN": 0.79, "HSE06": 0.85, "DD-PBE0": 0.86, "HISS": 0.89, "HSE06, relaxed": 0.86}, "barrier's_range_across_methods": {"eV": 0.1, "percent_of_their_mean": 11}, "zero-point_change_eV": -0.03, "rates": {"100 °C": {"prefactor_THz": 15.0, "log10_of_the_rate_per_second": {"r²SCAN": 2.4, "HSE06": 1.6, "DD-PBE0": 1.6, "HISS": 1.2, "HSE06, relaxed": 1.6}, "range_in_decades": 1.3, "H's_rate_over_D's": 1.6}, "250 °C": {"prefactor_THz": 14.0, "log10_of_the_rate_per_second": {"r²SCAN": 5.5, "HSE06": 4.9, "DD-PBE0": 4.9, "HISS": 4.6, "HSE06, relaxed": 4.9}, "range_in_decades": 0.9, "H's_rate_over_D's": 1.4}, "400 °C": {"prefactor_THz": 14.0, "log10_of_the_rate_per_second": {"r²SCAN": 7.2, "HSE06": 6.7, "DD-PBE0": 6.7, "HISS": 6.5, "HSE06, relaxed": 6.7}, "range_in_decades": 0.7, "H's_rate_over_D's": 1.4}}}, {"hop": "the proton moves to another O", "saddles_on_the_way": 1, "H_moves_Å": [2.21], "film's_change": {"furthest_move": "Zn by 0.89 Å", "move_over_0.5_Å": "1 Zn", "bonds_broken": "1 Zn–O", "bonds_made": "2 Zn–O"}, "saddle": {"its_unstable_mode_moves_most": "H", "hydrogen": [{"nearest_O_Å": 1.209, "next_O_Å": 1.26, "between_those_O_Å": 2.46, "nearest_O's_metals": "Zn at 2.06 Å (5 O), Zn at 2.07 Å (4 O), In at 2.09 Å (6 O)", "Bader_charge_e": 0.62}], "atoms_within_3.5_Å_of_the_moving_H_xyz": "H 0.00 0.00 0.00; O -0.84 -0.84 0.23; O 0.68 1.05 -0.13; Zn -0.28 1.52 1.52; Ga 0.02 1.89 -1.65; Zn -1.71 -1.17 -1.61; O -1.21 0.71 -2.36; Zn -2.54 -0.45 1.34; In -0.61 -2.86 0.69; O -1.91 2.20 0.75; O 0.57 0.66 3.00; Zn 0.73 -0.31 -3.04; O -0.22 -1.93 -2.69", "imaginary_wavenumber_cm⁻¹": 961}, "end": {"hydrogen_is": "a hydroxyl", "hydrogen": [{"nearest_O_Å": 0.978, "next_O_Å": 2.04, "between_those_O_Å": 2.95, "nearest_O's_metals": "Zn at 2.12 Å (5 O), In at 2.12 Å (6 O), Zn at 2.15 Å (4 O)", "Bader_charge_e": 0.61}]}, "end_over_the_start_eV": {"r²SCAN": 0.44, "HSE06": 0.54, "DD-PBE0": 0.56, "HISS": 0.68, "HSE06, relaxed": 0.53}, "barrier_eV": {"r²SCAN": 0.8, "HSE06": 0.9, "DD-PBE0": 0.94, "HISS": 1.11, "HSE06, relaxed": 0.88}, "barrier's_range_across_methods": {"eV": 0.31, "percent_of_their_mean": 34}, "zero-point_change_eV": -0.17, "rates": {"100 °C": {"prefactor_THz": 6300.0, "log10_of_the_rate_per_second": {"r²SCAN": 5.0, "HSE06": 3.7, "DD-PBE0": 3.1, "HISS": 0.8, "HSE06, relaxed": 3.9}, "range_in_decades": 4.2, "H's_rate_over_D's": 5.3}, "250 °C": {"prefactor_THz": 1400.0, "log10_of_the_rate_per_second": {"r²SCAN": 7.5, "HSE06": 6.5, "DD-PBE0": 6.1, "HISS": 4.4, "HSE06, relaxed": 6.6}, "range_in_decades": 3.0, "H's_rate_over_D's": 3.2}, "400 °C": {"prefactor_THz": 660.0, "log10_of_the_rate_per_second": {"r²SCAN": 8.8, "HSE06": 8.1, "DD-PBE0": 7.8, "HISS": 6.5, "HSE06, relaxed": 8.2}, "range_in_decades": 2.3, "H's_rate_over_D's": 2.4}}}, {"hop": "the proton moves to another O", "saddles_on_the_way": 2, "H_moves_Å": [3.6], "film's_change": {"furthest_move": "O by 0.39 Å"}, "saddle": {"its_unstable_mode_moves_most": "H", "hydrogen": [{"nearest_O_Å": 1.207, "next_O_Å": 1.24, "between_those_O_Å": 2.4, "nearest_O's_metals": "Zn at 2.02 Å (4 O), In at 2.15 Å (6 O), In at 2.16 Å (5 O)", "Bader_charge_e": 0.58}], "atoms_within_3.5_Å_of_the_moving_H_xyz": "H 0.00 0.00 0.00; O 0.02 1.05 0.60; O 0.39 -0.88 -0.79; In 2.00 0.54 -0.08; Zn -1.68 1.13 -0.49; Zn -0.85 -1.99 0.25; O -2.32 -0.63 -0.13; Ga -0.45 -0.57 -2.46; O -0.90 1.17 -2.30; O 0.06 -2.10 1.98; In -0.03 1.80 2.62; Zn 1.81 -1.24 2.41; O 3.02 -0.99 0.86; O 2.43 0.88 -2.08; O 1.95 0.71 2.67", "imaginary_wavenumber_cm⁻¹": 984}, "end": {"hydrogen_is": "a hydroxyl", "hydrogen": [{"nearest_O_Å": 0.974, "next_O_Å": 2.32, "between_those_O_Å": 2.84, "nearest_O's_metals": "Zn at 2.07 Å (4 O), In at 2.19 Å (6 O), In at 2.20 Å (5 O)", "Bader_charge_e": 0.57}]}, "end_over_the_start_eV": {"r²SCAN": 0.33, "HSE06": 0.36, "DD-PBE0": 0.37, "HISS": 0.43, "HSE06, relaxed": 0.36}, "barrier_eV": {"r²SCAN": 1.1, "HSE06": 1.14, "DD-PBE0": 1.17, "HISS": 1.28, "HSE06, relaxed": 1.13}, "barrier's_range_across_methods": {"eV": 0.19, "percent_of_their_mean": 16}, "zero-point_change_eV": -0.13, "other_saddles_that_slow_it": [{"over_r²SCAN's_highest_eV": {"r²SCAN": -0.03, "HSE06": -0.08, "DD-PBE0": -0.1, "HISS": -0.18}, "imaginary_wavenumber_cm⁻¹": 308, "zero-point_change_eV": -0.03, "prefactor_THz": {"100 °C": 160.0, "250 °C": 150.0, "400 °C": 160.0}}], "rates": {"100 °C": {"prefactor_THz": 470.0, "log10_of_the_rate_per_second": {"r²SCAN": -0.5, "HSE06": -0.8, "DD-PBE0": -1.1, "HISS": -2.7, "HSE06, relaxed": -0.6}, "range_in_decades": 2.2, "H's_rate_over_D's": 2.7}, "250 °C": {"prefactor_THz": 130.0, "log10_of_the_rate_per_second": {"r²SCAN": 3.4, "HSE06": 3.1, "DD-PBE0": 2.8, "HISS": 1.7, "HSE06, relaxed": 3.2}, "range_in_decades": 1.6, "H's_rate_over_D's": 2.4}, "400 °C": {"prefactor_THz": 70.0, "log10_of_the_rate_per_second": {"r²SCAN": 5.5, "HSE06": 5.3, "DD-PBE0": 5.1, "HISS": 4.2, "HSE06, relaxed": 5.4}, "range_in_decades": 1.3, "H's_rate_over_D's": 2.1}}, "notes": ["Its rates, and H's over D's (in r²SCAN), count the other saddle given too, while the barrier and the prefactor beside them are those of r²SCAN's highest alone. A height over it is from single points at both saddles, as the search left them, with spin tested only at a narrow gap. Relaxed HSE06 takes HSE06's."]}]}, {"charge": "−1", "start": {"hydrogen_is": "H on metal", "hydrogen": [{"nearest_O_Å": 2.484, "its_metals": "Zn at 1.82 Å (5 O), In at 1.93 Å (4 O)", "Bader_charge_e": -0.43}]}, "search": "22 relaxations at neighbouring places, 17 NEBs and 21 saddles", "ionising": "It can give electrons to the conduction band, as it becomes a hydroxyl. In r²SCAN the lowest such way found has its top 0.94 eV over the start. That is only an upper bound, and has no rate, since the band lies well over its true edge at this k-point.", "hops": [{"hop": "H moves among the metals", "saddles_on_the_way": 2, "at_the_highest": "a rearrangement on the way", "H_moves_Å": [2.73], "film's_change": {"furthest_move": "O by 1.03 Å", "move_over_0.5_Å": "3 O, 1 Ga, 1 Zn and 1 In", "bonds_broken": "1 In–O, 1 Ga–O and 1 Zn–O", "bonds_made": "1 Ga–O and 2 Zn–O"}, "saddle": {"its_unstable_mode_moves_most": "H", "hydrogen": [{"nearest_O_Å": 2.321, "its_metals": "In at 1.80 Å (4 O)", "Bader_charge_e": -0.41}], "atoms_within_3.5_Å_of_the_moving_H_xyz": "H 0.00 0.00 0.00; In 0.77 -1.62 0.13; Ga -1.28 -0.35 -1.87; O -1.28 1.43 -1.31; O 2.56 -0.39 -0.43; O -0.42 -1.81 1.92; O -0.42 -2.02 -1.73; Zn 2.27 1.44 0.41; Zn -2.39 1.34 0.38; O -2.86 -0.45 -0.45; O 1.62 0.88 2.40; Zn 2.14 -0.26 -2.27; Zn 0.85 -0.76 2.98; O 0.39 -0.06 -3.17; Ga -0.08 2.68 -1.88; O 1.68 2.57 -1.17", "imaginary_wavenumber_cm⁻¹": 119}, "end": {"hydrogen_is": "H on metal", "hydrogen": [{"nearest_O_Å": 2.352, "its_metals": "Ga at 1.76 Å (4 O), In at 2.10 Å (5 O), In at 2.42 Å (4 O)", "Bader_charge_e": -0.5}]}, "end_over_the_start_eV": {"r²SCAN": 0.15, "HSE06": 0.16, "DD-PBE0": 0.17, "HISS": 0.24, "HSE06, relaxed": 0.15}, "barrier_eV": {"r²SCAN": 0.31, "HSE06": 0.38, "DD-PBE0": 0.42, "HISS": 0.57, "HSE06, relaxed": 0.39}, "barrier's_range_across_methods": {"eV": 0.26, "percent_of_their_mean": 63}, "repeats": [{"method": "Exact exchange with RPA correlation in our DFT code, on r²SCAN's orbitals, with a screening cutoff of 200 eV and at the same k-point and structures. The program warns of so coarse a mesh, but in one InGaZnO₄ cell a 2×2×2 one moved a level and two barriers by under 0.01 eV (about 1% of a barrier).", "barrier_eV": 0.28}], "zero-point_change_eV": -0.07, "other_saddles_that_slow_it": [{"over_r²SCAN's_highest_eV": {"r²SCAN": -0.04, "HSE06": -0.13, "DD-PBE0": -0.15, "HISS": -0.27}, "imaginary_wavenumber_cm⁻¹": 60, "zero-point_change_eV": 0.0, "prefactor_THz": {"100 °C": 1.5, "250 °C": 1.7, "400 °C": 1.8}}], "rates": {"100 °C": {"prefactor_THz": 93.0, "log10_of_the_rate_per_second": {"r²SCAN": 8.5, "HSE06": 8.5, "DD-PBE0": 8.2, "HISS": 6.2, "HSE06, relaxed": 8.4}, "range_in_decades": 2.3, "H's_rate_over_D's": 0.8}, "250 °C": {"prefactor_THz": 72.0, "log10_of_the_rate_per_second": {"r²SCAN": 9.6, "HSE06": 9.6, "DD-PBE0": 9.5, "HISS": 8.3, "HSE06, relaxed": 9.5}, "range_in_decades": 1.3, "H's_rate_over_D's": 0.9}, "400 °C": {"prefactor_THz": 65.0, "log10_of_the_rate_per_second": {"r²SCAN": 10.2, "HSE06": 10.2, "DD-PBE0": 10.1, "HISS": 9.4, "HSE06, relaxed": 10.2}, "range_in_decades": 0.9, "H's_rate_over_D's": 0.9}}, "notes": ["Its rates, and H's over D's (in r²SCAN), count the other saddle given too, while the barrier and the prefactor beside them are those of r²SCAN's highest alone. A height over it is from single points at both saddles, as the search left them, with spin tested only at a narrow gap. Relaxed HSE06 takes HSE06's."]}, {"hop": "from H on metal to a hydroxyl", "saddles_on_the_way": 2, "H_moves_Å": [2.25], "film's_change": {"furthest_move": "O by 0.57 Å", "move_over_0.5_Å": "1 O", "bonds_broken": "1 In–O"}, "saddle": {"its_unstable_mode_moves_most": "O", "hydrogen": [{"nearest_O_Å": 1.55, "its_metals": "In at 1.79 Å (3 O), Zn at 2.23 Å (4 O)", "Bader_charge_e": -0.08}], "moving_O's_metals": "Zn at 1.90 Å (4 O), Zn at 2.03 Å (5 O), In at 2.34 Å (6 O)", "atoms_within_3.5_Å_of_the_moving_O_xyz": "O 0.00 0.00 0.00; H -1.18 -0.73 0.70; Zn -1.12 -0.37 -1.50; Zn -0.68 1.50 1.19; In 1.67 -0.72 1.48; Ga 1.83 -0.81 -1.47; O 1.09 1.16 2.16; O 0.56 -0.27 -2.72; O 1.52 -2.33 -0.32; O 2.86 -0.01 -0.15; O -1.45 2.55 -0.34; In -2.48 -1.88 1.10; O 0.45 -1.99 2.63; O -1.18 -2.33 -2.07; Zn -0.20 -3.31 -0.67; Zn 2.86 1.92 -0.49", "imaginary_wavenumber_cm⁻¹": 492}, "end": {"hydrogen_is": "a hydroxyl", "hydrogen": [{"nearest_O_Å": 0.982, "next_O_Å": 2.44, "between_those_O_Å": 3.14, "nearest_O's_metals": "Zn at 1.92 Å (4 O), Zn at 2.06 Å (5 O), In at 2.58 Å (6 O)", "Bader_charge_e": 0.5}], "trapped_electrons": {"of_the_highest_filled_level": "In with 3 O has 19% (and gains 0.68 e)"}}, "end_over_the_start_eV": {"r²SCAN": -0.24, "HSE06": -0.25, "DD-PBE0": -0.18, "HISS": 0.01, "HSE06, relaxed": -0.3}, "barrier_eV": {"r²SCAN": 0.6, "HSE06": 0.58, "DD-PBE0": 0.6, "HISS": 0.66, "HSE06, relaxed": 0.58}, "barrier's_range_across_methods": {"eV": 0.08, "percent_of_their_mean": 13}, "zero-point_change_eV": -0.06, "rates": {"100 °C": {"prefactor_THz": 91.0, "log10_of_the_rate_per_second": {"HSE06": 6.1, "DD-PBE0": 5.9, "HISS": 5.1, "HSE06, relaxed": 6.1}, "range_in_decades": 1.1, "H's_rate_over_D's": 1.6}, "250 °C": {"prefactor_THz": 65.0, "log10_of_the_rate_per_second": {"HSE06": 8.2, "DD-PBE0": 8.1, "HISS": 7.5, "HSE06, relaxed": 8.2}, "range_in_decades": 0.8, "H's_rate_over_D's": 1.4}, "400 °C": {"prefactor_THz": 56.0, "log10_of_the_rate_per_second": {"HSE06": 9.4, "DD-PBE0": 9.3, "HISS": 8.8, "HSE06, relaxed": 9.4}, "range_in_decades": 0.6, "H's_rate_over_D's": 1.3}}, "notes": ["At the saddle, in r²SCAN, the highest filled level lies over the conduction edge or within 0.3 eV of it, so in a larger cell the band may take its electrons.", "At the end, in r²SCAN, HSE06, HISS and relaxed HSE06, the highest filled level lies over the conduction edge or within 0.3 eV of it, so in a larger cell the band may take its electrons."]}]}], "note_on_the_runs": "A run of rough relaxations has up to four, with the time of all and the steps of the longest.", "run_times": ["rough r²SCAN relaxations of a search, in our DFT code, 11 runs (163 atoms): 84 to 497 s each on 8 vCPUs (AMD EPYC).", "rough r²SCAN bands, with their saddles and descents, in our DFT code, 58 runs (163 atoms): 101 to 1,794 s each on 8 vCPUs (AMD EPYC, Intel Xeon).", "a rough r²SCAN saddle and its descents, in our DFT code (163 atoms): 253 s on 4 vCPUs (AMD EPYC).", "r²SCAN saddle search and single point, in our DFT code, 7 runs (163 atoms): 219 to 531 s each on 8 vCPUs (AMD EPYC, AMD EPYC 9755, Intel Xeon).", "single points in HSE06, DD-PBE0, HISS, with the search for lower states, in our DFT code, 2 runs (163 atoms): 37 s each on one H100.", "HSE06 saddle search and single point, in our DFT code (163 atoms): 28 s on one H100.", "r²SCAN relaxation and single point, in our DFT code, 6 runs (163 atoms): 162 to 327 s each on 8 vCPUs (AMD EPYC, AMD EPYC 9755).", "HSE06 relaxation and single point, in our DFT code (163 atoms): 23 s on one H100.", "the whole cell's rough r²SCAN force constants, by finite differences, in our DFT code, 7 runs (163 atoms): 148 to 193 s each on one H200.", "the whole cell's rough r²SCAN force constants, by finite differences, in our DFT code, 4 runs (163 atoms): 163 to 192 s each on one H100.", "single points in HSE06, DD-PBE0, HISS, with the search for lower states, in our DFT code, 10 runs (163 atoms): 37 to 61 s each on one H200.", "HSE06 saddle search and single point, in our DFT code, 5 runs (163 atoms): 27 to 51 s each on one H200.", "HSE06 relaxation and single point, in our DFT code, 5 runs (163 atoms): 22 to 27 s each on one H200.", "single point with r²SCAN, then the RPA, in our DFT code, 3 runs (163 atoms): 76 to 84 s each on one H200.", "single point with r²SCAN, then the RPA, in our DFT code (163 atoms): 81 s on one H100.", "single points in r²SCAN, HSE06, DD-PBE0, HISS, with the search for lower states, in our DFT code, 6 runs (163 atoms): 40 to 49 s each on one H100."]}